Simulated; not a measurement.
{"formula": "YScMg2", "space_group": "P4/mmm", "property": "magnetic ordering temperature, exchange couplings and magnons", "method": {"name": "r²SCAN linear response, with a classical Monte Carlo", "program": "The DFT code and UppASD 6.0.2"}, "notes": ["The spins are turned slightly, with all the electrons free to relax, and the energy is mapped on E = −Σ J e·e over pairs of unit vectors, so a positive J favours parallel spins.", "The response is on a k-mesh of 1,024 points, with 52 empty bands and a smearing of 0.1 eV.", "The model leaves out anisotropy, which can hold a collinear order against a small gain.", "The Curie–Weiss temperature is much rougher than an ordering temperature, and can have the wrong sign where couplings compete.", "A coupling's neighbours are the number of such pairs that an atom of its first site has, on average."], "caution": "Some of these results are doubtful; see the notes after them.", "structure": {"cell": {"a": 5.2, "c": 3.783}, "sites": [["Y", "1a", 0, 0, 0], ["Sc", "1c", 0.5, 0.5, 0], ["Mg", "2e", 0, 0.5, 0.5]], "relaxed_in": "r²SCAN", "starting_structure": "a calculated one from the Alexandria database"}, "values": {"curie_temperature_K": null, "mean_field_temperature_K": null, "curie_weiss_temperature_K": 16, "model_keeps_the_order": false, "magnon_bandwidth_meV": null, "mean_spins_with_what_they_induce_μB": {"Sc": 0.41}, "chief_couplings": [{"pair": "Sc–Sc", "distance_Å": 3.78, "neighbours": 2, "J_meV": 1.12}, {"pair": "Sc–Sc", "distance_Å": 5.2, "neighbours": 4, "J_meV": -0.04}, {"pair": "Sc–Sc", "distance_Å": 6.43, "neighbours": 8, "J_meV": -0.1}, {"pair": "Sc–Sc", "distance_Å": 7.35, "neighbours": 4, "J_meV": 0.34}, {"pair": "Sc–Sc", "distance_Å": 8.27, "neighbours": 8, "J_meV": 0.1}, {"pair": "Sc–Sc", "distance_Å": 9.18, "neighbours": 8, "J_meV": 0.09}, {"pair": "Sc–Sc", "distance_Å": 12.86, "neighbours": 8, "J_meV": -0.15}]}, "ground_state": {"method": "r²SCAN", "program": "dft", "energy_above_hull_meV_per_atom": 26, "magnetic_order": "ferromagnetic", "kind_of_order_is_decided_in_this_method": false}, "notes_on_the_results": {"notes": ["No d or f shell in it has a moment of over 0.25 μB, so the model takes the atoms with the largest moments for its spins. Such moments needn't act as rigid spins, so its temperatures may be far off.", "In this calculation it is a metal.", "All of one atom's couplings add up to: Sc +4.20 meV. The model fades them out between 7 and 14 Å, and each sum is of the faded ones, though the chief couplings are given whole.", "Cooled in UppASD, the model ends in another collinear order, 0.19 meV per spin below this order. That gain is 8.3% of the cooled state's energy. In that state the Sc–Sc pairs at 6.43 Å that are parallel in this order have a mean cosine of −1.00, and the Sc–Sc pairs at 9.18 Å that are parallel in this order have a mean cosine of −1.00.", "In a classical Monte Carlo (UppASD) the cooled state orders at 13 K, against 18 K in mean field. Since that state isn't the collinear order that was calculated, neither of its temperatures is given as a value. Couplings from small turns may not hold so far from the calculated order, so they suggest only that turning some spins would lower it. Moments this small change their size as they turn, which the model leaves out, so the temperatures may be wrong by a factor of two or more.", "The remaining notes are on the crystal's structure and ground state.", "Another structure of this formula, one from the Materials Project in space group Fm-3m, lies 14 meV per atom below the crystal.", "The magnetic order is undecided, since the lowest states are too close to rank with confidence. DFT often gives a metal weak moments that the real one lacks, so this one's may not be real."]}, "run_times": {"this_property": ["r²SCAN single point (4 atoms, 175 k-points, spin-polarised, light settings): 11 s on 4 vCPUs (Intel Xeon).", "r²SCAN single point with exchange couplings (4 atoms, 1,024 k-points, spin-polarised): 14 min on 4 vCPUs (Intel Xeon).", "UppASD, classical Heisenberg Monte Carlo temperature scan with the model's ground state (1 spin and 61 couplings per cell, supercells of some thousands of spins): 51 s on 16 vCPUs (AMD EPYC).", "Together these used 71 vCPU-minutes."]}}